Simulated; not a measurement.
{"formula": "Pd8Au2P", "space_group": "Immm", "property": "relaxed structure and formation energy", "method": {"name": "r²SCAN", "program": "dft", "known_error": "On alloys and other crystals with few anions or none in our tests, it missed measured formation enthalpies by 0.05 eV per atom and volumes by 1.5% on average. Its competing phases and elements may have used any of our builds. Put on one zero, their energies agreed within 0.13 meV per atom in nine of ten, but about one magnetic run in fifty ended in another state."}, "notes": ["A learned potential took the relaxation's first steps, and DFT finished it. No distortion of lower symmetry was looked for, except any that an order of spins or orbitals brings, so the crystal may be unstable against one.", "The values with spin–orbit coupling rest on a further run, with no atom moved. All the others leave it out.", "The hull is built from a list of measured and predicted phases of these elements, in the same method. Most of those were relaxed by a learned potential and then loosely by DFT, which in a few left the potential's cell as it was.", "In our tests the cohesive energies of 22 transition metals missed by 0.4 eV per atom on average, and a compound carries its elements' errors in proportion.", "The states at the Fermi level are averaged over about 0.1 eV.", "A label such as Pd1 counts that element's sites, in the structure's order.", "The formation energy is relative to fcc Pd (ferromagnetic in r²SCAN, unlike the real metal; the moments lower that metal by about 10 meV per Pd atom), fcc Au and black P (measured enthalpies usually start from red P or else from white P, which lies higher).", "Our list of phases has no other structure of this formula, so none was compared."], "values": {"formation_energy_eV_per_atom": -0.206, "energy_above_hull_meV_per_atom": 45, "cohesive_energy_eV_per_atom": 4.12, "band_gap_eV": 0.0, "states_at_fermi_level_per_eV_per_atom": 0.39, "unenhanced_sommerfeld_coefficient_mJ_per_K2_per_mol_of_atoms": 0.91, "density_g_per_cm3": 12.37, "volume_Å3_per_atom": 15.58, "magnetic_order": "none", "formation_energy_with_spin_orbit_eV_per_atom": -0.209, "band_gap_with_spin_orbit_eV": 0.0, "states_at_fermi_level_with_spin_orbit_per_eV_per_atom": 0.4, "dimensions_of_bonding": 3, "is_polar": false, "nearest_neighbours_Å": {"Pd–P": 2.23, "Pd–Pd": 2.77, "Pd–Au": 2.78}, "neighbours": {"Pd1": "2 P at 2.68 Å, 8 Pd at 2.77 to 2.88 Å and 2 Au at 2.85 Å", "Pd2": "8 Pd (2 at 2.81, 4 at 2.82 and 2 at 2.84 Å) and 4 Au (2 at 2.83 and 2 at 2.84 Å) [anticuboctahedron]", "Pd3": "1 P at 2.23 Å, 7 Pd at 2.77 to 2.88 Å and 3 Au (2 at 2.78 and 1 at 2.85 Å)", "Au": "12 Pd at 2.78 to 2.85 Å [anticuboctahedron]", "P": "8 Pd (4 at 2.23 and 4 at 2.68 Å) [distorted PPd₈ cube]"}, "lowest_mixture_of_other_formulas": [{"formula": "Pd6P", "space_group": "P2_1/c", "share_of_atoms": 0.636, "formation_energy_eV_per_atom": -0.331, "structure_is_from": "the Materials Project"}, {"formula": "PdAu", "space_group": "I4_1/amd", "share_of_atoms": 0.364, "formation_energy_eV_per_atom": -0.111, "structure_is_from": "our own calculations"}], "energy_above_that_mixture_meV_per_atom": 45}, "structure": {"cell": {"a": 4.578, "b": 5.654, "c": 13.239}, "sites": [["Pd", "4g", 0, 0.2449, 0], ["Pd", "4i", 0, 0, 0.187], ["Pd", "8l", 0, 0.245, 0.3718], ["Au", "4j", 0.5, 0, 0.3142], ["P", "2b", 0, 0.5, 0.5]], "relaxed_in": "r²SCAN", "before_relaxation": {"source": "a calculated one from the Alexandria database", "space_group": "Immm", "cell": {"a": 4.61, "b": 5.732, "c": 13.317}, "sites": [["Pd", "4g", 0, 0.2447, 0], ["Pd", "4i", 0, 0, 0.1861], ["Pd", "8l", 0, 0.244, 0.3718], ["Au", "4j", 0.5, 0, 0.3139], ["P", "2b", 0, 0.5, 0.5]]}}, "notes_on_the_results": {"notes": ["No lower state came from starting with parallel spins."]}, "run_times": {"relaxation_and_ground_state": ["The learned potential PET-MAD, first guess at the structure, which DFT may not use (11 atoms): 12 s on 4 vCPUs (Intel Xeon).", "r²SCAN single point, 5 runs (11 atoms): from 20 s (200 k-points, light settings) to 50 s (540 k-points) on 4 vCPUs (Intel Xeon), summing to 2.9 min.", "r²SCAN relaxation (11 atoms, 240 k-points, 6 steps): 9 s on 16 vCPUs (AMD EPYC).", "r²SCAN single point with band energies (11 atoms, 240 k-points, bands at 207 k-points): 19 s on 16 vCPUs (Intel Xeon).", "r²SCAN single point with density of states (11 atoms, 135 k-points, 1,080-point k-mesh for the density of states): 13 s on 16 vCPUs (Intel Xeon).", "r²SCAN+SOC single point with density of states (11 atoms, 135 k-points, 1,080-point k-mesh for the density of states): 53 s on 16 vCPUs (Intel Xeon).", "Together these used 37 vCPU-minutes."]}}